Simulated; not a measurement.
{"formula": "Ba4SiTeI2", "space_group": "P2/m", "property": "plasma frequency and Fermi velocity", "method": {"name": "r²SCAN+rVV10", "program": "The DFT code and BoltzTraP2 26.3.1", "known_error": "In our tests on 28 metals, its plasma frequencies missed the measured ones by 13% in the median and were mostly too high, most of all in the magnets Fe and FeSn, at 1.7 and 2.6 times the measured."}, "notes": ["BoltzTraP2 interpolated the bands from 1190 irreducible k-points. The sums over the Fermi surface are at 300 K, without spin–orbit coupling. The plasma frequency is Drude's, unscreened. All electrons are taken to have one mean free path λ, which isn't calculated. Correlations that make electrons heavier are left out."], "caution": "Some of these results are doubtful; see the notes after them.", "values": {"plasma_frequency_eV": 0.2, "rms_fermi_velocity_1e5_m_per_s": 1.67, "resistivity_times_mean_free_path_1e-16_ohm_m2": null, "lowest_plasma_frequency_eV": 0.1, "highest_plasma_frequency_eV": 0.27, "resistivity_times_mean_free_path_along_best_axis_1e-16_ohm_m2": null, "resistivity_times_mean_free_path_along_worst_axis_1e-16_ohm_m2": null}, "structure": {"cell": {"a": 8.626, "b": 4.939, "c": 8.676, "beta": 109.12}, "sites": [["Ba", "2m", 0.2404, 0, 0.7846], ["Ba", "2n", 0.2227, 0.5, 0.2137], ["Si", "1a", 0, 0, 0], ["Te", "1e", 0.5, 0.5, 0], ["I", "1f", 0, 0.5, 0.5], ["I", "1g", 0.5, 0, 0.5]], "relaxed_in": "r²SCAN+rVV10", "starting_structure": "a calculated one from the Alexandria database"}, "ground_state": {"method": "r²SCAN+rVV10", "program": "dft", "energy_above_hull_meV_per_atom": 15, "magnetic_order": "none"}, "notes_on_the_results": {"notes": ["The plasma frequency is 0.27 eV along b, 0.19 along [101] and 0.10 along [10−1], with a root mean square of 0.20. On their own k-mesh, these sums have 0.024 states per eV and atom at the Fermi level.", "The resistivity times λ is 1300 × 10⁻¹⁶ Ω m² along b, 2500 along [101] and 7300 along [10−1], with a harmonic mean of 2300. A product of over 999 isn't given as a value, since it is only rough, and the k-mesh's noise can make it far too low.", "A plasma frequency under 0.2 eV may be mostly the k-mesh's noise.", "In this method it has few carriers, whose number rests on a slight overlap of the bands, so these figures are only rough.", "The remaining notes are on the crystal's structure and ground state.", "The ground state's bands, in r²SCAN+rVV10, touch or overlap only slightly, and that functional can close a real gap."]}, "run_times": {"this_property": ["r²SCAN+rVV10 single point with band energies, 7 runs (8 atoms, 120 k-points): from 13 s to 51 s (both of those: bands at 320 k-points) on 16 vCPUs, summing to 3.3 min.", "BoltzTraP2, band interpolation and Boltzmann transport, 4 runs (8 atoms, 4 bands): from 2 s (72 irreducible k-points) to 6 s (1,190 irreducible k-points) on 4 vCPUs (Intel Xeon), summing to 12 s.", "Together these used 54 vCPU-minutes."]}}